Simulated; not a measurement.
{"material": "amorphous SiO₂/largely crystalline HfO₂ with an oxide layer of 50% Al and 50% Be, at 3.6×10¹⁴ cations/cm²", "family": "thinner and thicker dipole layers between amorphous silica and largely crystalline hafnia", "design": {"dopant": "Be", "codopant": "Al", "share": 50, "cations": 4}, "added_cations_1e14_per_cm2": {"Al": 1.81, "Be": 1.81}, "method": "Learned potentials made this structure. NEP89 quenched the two films, and PET-MAD relaxed them, and then, with every mass set to 25 u, melted the middle of the stack at 5000 K, held it at 3200 K for 4.5 ps, cooled it to 1400 K in 9 ps and then to 100 K, and relaxed it. r²SCAN at 500 eV (PAW, Γ point, dipole correction) then relaxed it for up to 12 steps, towards 0.12 eV/Å. Atoms tagged 0 stayed where the potentials put them, and those tagged 2 moved as one body. The undoped stacks' and crystalline oxides' values were calculated beforehand in the DFT code, with the same PAW files. A threshold shift is the vacuum step of a blank, which is the same stack with a layer of HfO₂, less this stack's. The blank's layer has as many cations as this one. What HSE06 adds to the blank is taken from a blank with eight. No cell was tested for whether bonds still join the silica to the hafnia.", "check_against_measurements": "At this dose the method failed its check. With La, Al and Y, mean shifts from the blank were 0.165 V off, where predicting no shift gives 0.166, though the three came out in the measured order. From the stack with no layer, which wasn't the check's zero, they were 0.05 V off. The measured values were interpolated or scaled from other doses, and the other elements and quantities are unchecked at this one. Measured with Al alone, in other stacks: +40 mV for each 10¹⁴/cm² (Suarez-Segovia et al., IEEE Electron Device Letters), and +0.12 V for 0.56 nm of its oxide (Zheng et al., IEEE Transactions on Electron Devices, 2022). No measured shift was compared for Be.", "limits": "There is no silicon channel, gate metal or fixed charge, and the layer was put at the interface by hand. The potentials have no explicit long-range electrostatics. PET-MAD's energies favour large dipoles more than r²SCAN's do, so it probably exaggerates differences between layers. The slab's free faces can set its gap. The melt's height is fixed by an assumed volume for each oxide, which the added thickness mostly repeats.", "note": "This is one small glass. Its step scatters from glass to glass by 0.6 to 1.2 V, depending on the layer, so only the mean of many is a prediction. A state's shares are as the DFT code divides it among the atoms, and another division would give other shares.", "zero_of_the_shifts": "The blank only adds HfO₂ to HfO₂, which should shift nothing, yet its vacuum step lies 0.21 ± 0.05 V from that of the stack with no layer, for an unknown cause. So the zero of these shifts is unsure by about that much, and those from the blank were mostly more negative than the measured ones.", "threshold_shift_of_all_cells_V": {"mean": 0.135, "standard_error": 0.071, "cells": 126, "mean_from_the_stack_with_no_layer": 0.341}, "r2SCAN": {"vacuum_step_hafnia_less_silica_eV": -0.882, "slab_gap_eV": 4.437, "highest_filled_state_shares": {"Si": 0.0, "O": 0.95, "Hf": 0.05, "Al": 0.0, "Be": 0.0}, "lowest_empty_state_shares": {"Si": 0.01, "O": 0.38, "Hf": 0.61, "Al": 0.0, "Be": 0.0}, "threshold_shift_V": -0.27, "largest_force_left_eV_per_angstrom": 0.094, "dopants": {"Al": {"effective_coordination_number": 3.94, "oxygen_bond_angstrom": 1.759, "share_of_its_oxygens_on_Si": 0.5, "share_of_its_oxygens_on_Hf": 0.62}, "Be": {"effective_coordination_number": 3.26, "oxygen_bond_angstrom": 1.591, "share_of_its_oxygens_on_Si": 0.43, "share_of_its_oxygens_on_Hf": 0.57}}, "Si_O_Si_bridges": 39, "oxygens_on_one_Si": 18, "O_O_bonds": 0}, "structure_from_the_learned_potentials": {"cell_angstrom": [10.5, 10.5, 28.0], "elements": "Si O O O O Si O Si O O O O O O O O Si O O O O Si Si O Si Si Si Si O O O O O O O O O Si O O O Si Si O O O Si O Si Si Si Si O O Si O O O O O O O Si Si O O Si Si O Si O O Hf O O O Hf O O Hf O Hf Hf Hf O O O Hf Hf Hf O O O O O O O O O O O Hf O Hf Hf O O O Hf Hf O Hf O Hf O O O O O Hf Hf O O O O O Hf O O O O Hf Hf O Hf O O O O O O O Hf Hf Al Al O O Be O O O Be", "tags": "111110011001101000000000011101110111111111001001100110110110101100000001212111111121211212121212122122221121111111212222212221112212211122221222111111111", "positions_angstrom": [[2.283, 8.204, 13.243], [6.079, 6.913, 12.133], [9.774, 0.68, 11.953], [2.41, 7.258, 11.92], [3.775, 7.982, 14.017], [8.188, 0.898, 7.126], [1.486, 5.811, 5.477], [3.958, 7.08, 15.376], [10.14, 3.97, 16.617], [5.612, 6.841, 7.474], [10.018, 4.666, 8.737], [4.158, 5.426, 11.076], [7.728, 6.654, 14.456], [2.063, 1.444, 8.097], [9.003, 9.179, 10.415], [3.98, 1.221, 6.149], [5.26, 0.381, 6.719], [0.76, 6.857, 7.793], [5.217, 0.581, 8.32], [10.128, 4.132, 6.23], [8.543, 2.496, 7.453], [6.962, 6.324, 8.272], [1.515, 7.2, 6.386], [6.756, 0.891, 6.314], [4.861, 9.972, 9.428], [2.592, 5.761, 11.37], [10.254, 2.072, 11.229], [0.915, 0.009, 16.043], [9.312, 0.175, 6.152], [3.335, 7.648, 16.782], [6.513, 4.21, 11.527], [9.091, 3.177, 11.305], [3.102, 7.544, 6.6], [2.356, 9.715, 12.721], [3.845, 10.486, 10.542], [1.225, 7.678, 14.365], [6.292, 9.447, 10.077], [10.273, 2.794, 15.519], [1.134, 10.15, 10.433], [10.492, 1.77, 9.641], [6.376, 5.766, 9.654], [7.263, 5.048, 14.448], [1.259, 4.335, 6.191], [4.125, 8.691, 8.735], [1.658, 5.629, 10.049], [7.865, 5.227, 7.407], [2.407, 1.551, 6.467], [5.564, 10.219, 13.985], [7.732, 3.394, 12.188], [0.943, 5.465, 8.614], [9.067, 4.085, 7.486], [7.751, 9.161, 9.41], [5.731, 4.69, 14.123], [0.387, 9.993, 8.016], [10.177, 9.704, 11.365], [8.262, 4.316, 13.418], [1.448, 0.438, 5.771], [2.388, 0.245, 15.475], [4.202, 3.148, 16.233], [7.754, 7.709, 8.705], [7.249, 1.912, 12.633], [8.077, 10.421, 8.471], [5.779, 5.625, 11.149], [1.854, 3.274, 13.121], [0.643, 8.482, 5.834], [5.111, 9.277, 6.395], [0.287, 9.986, 6.393], [4.492, 8.036, 7.278], [2.027, 2.975, 5.733], [0.948, 0.635, 9.018], [1.867, 4.512, 7.694], [0.743, 3.184, 14.306], [8.463, 9.719, 20.984], [10.314, 9.968, 14.988], [4.582, 9.712, 22.47], [5.912, 2.639, 18.133], [9.832, 0.998, 18.384], [6.247, 1.827, 15.344], [4.725, 0.041, 16.695], [9.895, 7.976, 18.262], [0.795, 6.583, 18.29], [4.844, 8.274, 18.446], [0.628, 0.957, 22.081], [7.469, 0.783, 14.186], [7.348, 0.97, 20.701], [8.813, 2.209, 15.09], [10.323, 8.58, 12.461], [5.879, 0.965, 22.095], [9.744, 8.201, 14.411], [3.22, 6.203, 20.99], [3.41, 5.593, 15.23], [1.773, 9.705, 22.509], [9.274, 7.654, 16.382], [4.582, 6.206, 22.472], [2.291, 4.63, 17.681], [1.774, 6.202, 22.509], [8.005, 0.652, 17.161], [7.027, 6.218, 22.523], [1.777, 2.704, 22.508], [8.545, 6.441, 18.654], [4.632, 4.462, 20.507], [0.63, 7.955, 22.086], [4.628, 0.96, 20.509], [0.629, 4.455, 22.084], [4.281, 0.947, 15.1], [0.536, 9.81, 17.511], [4.585, 2.714, 22.464], [3.623, 6.406, 18.938], [7.464, 2.613, 16.925], [7.356, 6.529, 16.982], [0.339, 1.526, 16.426], [4.7, 0.933, 18.475], [5.764, 5.668, 17.764], [0.411, 4.212, 18.457], [9.875, 0.969, 20.497], [3.484, 2.548, 18.929], [9.879, 7.964, 20.502], [4.632, 7.954, 20.512], [9.832, 9.718, 22.455], [5.879, 4.465, 22.097], [8.465, 6.218, 20.99], [3.493, 9.685, 18.886], [7.35, 7.966, 20.704], [7.028, 2.716, 22.517], [7.025, 9.716, 22.514], [7.542, 4.587, 16.009], [4.343, 4.153, 18.069], [8.776, 9.649, 18.895], [2.101, 0.955, 20.693], [9.834, 6.213, 22.463], [8.678, 2.715, 18.646], [8.463, 2.719, 20.986], [3.218, 9.706, 20.992], [7.913, 9.234, 13.892], [6.188, 8.146, 13.718], [6.741, 8.352, 17.473], [9.877, 4.467, 20.501], [2.106, 7.954, 20.7], [7.35, 4.472, 20.706], [2.102, 4.454, 20.695], [0.759, 2.402, 18.814], [9.836, 2.715, 22.457], [5.881, 7.962, 22.099], [3.218, 2.706, 20.986], [2.403, 6.403, 17.709], [4.214, 4.105, 14.764], [3.314, 2.85, 13.761], [2.048, 4.767, 12.539], [2.609, 10.109, 11.287], [5.574, 7.278, 15.446], [1.21, 2.427, 11.881], [6.056, 10.004, 18.944], [7.329, 9.821, 18.02]]}, "structure_after_r2SCAN": {"cell_angstrom": [10.5, 10.5, 28.0], "elements": "Si O O O O Si O Si O O O O O O O O Si O O O O Si Si O Si Si Si Si O O O O O O O O O Si O O O Si Si O O O Si O Si Si Si Si O O Si O O O O O O O Si Si O O Si Si O Si O O Hf O O O Hf O O Hf O Hf Hf Hf O O O Hf Hf Hf O O O O O O O O O O O Hf O Hf Hf O O O Hf Hf O Hf O Hf O O O O O Hf Hf O O O O O Hf O O O O Hf Hf O Hf O O O O O O O Hf Hf Al Al O O Be O O O Be", "tags": "111110011001101000000000011101110111111111001001100110110110101100000001212111111121211212121212122122221121111111212222212221112212211122221222111111111", "positions_angstrom": [[2.38, 8.197, 13.202], [6.139, 6.858, 12.116], [9.834, 0.659, 11.971], [2.496, 7.249, 11.883], [3.874, 7.967, 13.964], [8.188, 0.898, 7.126], [1.486, 5.811, 5.477], [4.048, 7.074, 15.33], [10.252, 3.977, 16.589], [5.612, 6.841, 7.474], [10.018, 4.666, 8.737], [4.198, 5.379, 11.052], [7.796, 6.628, 14.434], [2.063, 1.444, 8.097], [8.992, 9.195, 10.431], [3.98, 1.221, 6.149], [5.26, 0.381, 6.719], [0.76, 6.857, 7.793], [5.217, 0.581, 8.32], [10.128, 4.132, 6.23], [8.543, 2.496, 7.453], [6.962, 6.324, 8.272], [1.515, 7.2, 6.386], [6.756, 0.891, 6.314], [4.861, 9.972, 9.428], [2.641, 5.747, 11.339], [10.299, 2.053, 11.241], [1.021, 0.016, 15.966], [9.312, 0.175, 6.152], [3.431, 7.654, 16.727], [6.556, 4.158, 11.505], [9.14, 3.155, 11.304], [3.102, 7.544, 6.6], [2.417, 9.705, 12.686], [3.845, 10.511, 10.522], [1.33, 7.685, 14.336], [6.291, 9.443, 10.074], [10.378, 2.803, 15.488], [1.146, 10.136, 10.416], [10.497, 1.76, 9.645], [6.404, 5.736, 9.644], [7.335, 5.027, 14.429], [1.259, 4.335, 6.191], [4.125, 8.691, 8.735], [1.688, 5.631, 10.03], [7.865, 5.227, 7.407], [2.407, 1.551, 6.467], [5.682, 10.19, 13.971], [7.777, 3.356, 12.182], [0.943, 5.465, 8.614], [9.067, 4.085, 7.486], [7.752, 9.162, 9.411], [5.804, 4.665, 14.116], [0.387, 9.993, 8.016], [10.204, 9.685, 11.353], [8.318, 4.296, 13.39], [1.448, 0.438, 5.771], [2.486, 0.253, 15.384], [4.287, 3.105, 16.182], [7.754, 7.709, 8.705], [7.321, 1.873, 12.639], [8.077, 10.421, 8.471], [5.819, 5.576, 11.14], [1.931, 3.27, 13.081], [0.643, 8.482, 5.834], [5.111, 9.277, 6.395], [0.287, 9.986, 6.393], [4.492, 8.036, 7.278], [2.027, 2.975, 5.733], [0.948, 0.635, 9.018], [1.867, 4.512, 7.694], [0.845, 3.202, 14.279], [8.609, 9.727, 20.935], [10.404, 9.978, 14.922], [4.728, 9.72, 22.421], [6.021, 2.644, 18.074], [9.962, 1.001, 18.331], [6.362, 1.804, 15.317], [4.8, 0.029, 16.648], [10.024, 7.982, 18.214], [0.928, 6.599, 18.268], [4.967, 8.289, 18.393], [0.774, 0.965, 22.032], [7.598, 0.745, 14.192], [7.494, 0.978, 20.652], [8.928, 2.215, 15.042], [10.39, 8.534, 12.411], [6.026, 0.973, 22.046], [9.849, 8.189, 14.378], [3.366, 6.211, 20.941], [3.497, 5.585, 15.192], [1.919, 9.713, 22.46], [9.398, 7.635, 16.34], [4.728, 6.214, 22.423], [2.417, 4.639, 17.639], [1.921, 6.21, 22.46], [8.13, 0.63, 17.075], [7.174, 6.226, 22.474], [1.923, 2.712, 22.459], [8.684, 6.438, 18.614], [4.778, 4.47, 20.458], [0.776, 7.963, 22.036], [4.774, 0.968, 20.46], [0.775, 4.463, 22.035], [4.404, 0.942, 15.053], [0.65, 9.806, 17.431], [4.731, 2.722, 22.415], [3.759, 6.418, 18.881], [7.572, 2.602, 16.881], [7.478, 6.52, 16.952], [0.453, 1.53, 16.378], [4.813, 0.936, 18.424], [5.899, 5.652, 17.726], [0.539, 4.227, 18.421], [10.021, 0.977, 20.448], [3.606, 2.557, 18.885], [10.026, 7.972, 20.453], [4.778, 7.962, 20.463], [9.978, 9.726, 22.406], [6.025, 4.473, 22.048], [8.612, 6.226, 20.941], [3.617, 9.686, 18.839], [7.496, 7.974, 20.655], [7.174, 2.724, 22.468], [7.171, 9.724, 22.465], [7.644, 4.565, 15.979], [4.46, 4.154, 18.021], [8.898, 9.658, 18.84], [2.248, 0.963, 20.644], [9.98, 6.221, 22.414], [8.79, 2.69, 18.593], [8.61, 2.727, 20.937], [3.364, 9.714, 20.942], [8.018, 9.194, 13.867], [6.291, 8.113, 13.688], [6.865, 8.345, 17.428], [10.023, 4.475, 20.452], [2.252, 7.962, 20.651], [7.496, 4.48, 20.657], [2.248, 4.462, 20.646], [0.88, 2.419, 18.761], [9.982, 2.723, 22.408], [6.027, 7.97, 22.05], [3.364, 2.714, 20.937], [2.524, 6.41, 17.668], [4.28, 4.085, 14.735], [3.4, 2.854, 13.694], [2.083, 4.765, 12.502], [2.616, 10.118, 11.262], [5.661, 7.263, 15.414], [1.268, 2.403, 11.862], [6.185, 10.028, 18.871], [7.46, 9.825, 17.955]]}, "run_times": ["melt and quench of 2 cells with the learned potential PET-MAD, 64 runs (153 atoms): 2,022 to 5,559 s each on 4 vCPUs (AMD EPYC, Intel Xeon).", "r²SCAN relaxation, 128 runs (153 atoms): 87 to 717 s each on 16 vCPUs (AMD EPYC, Intel Xeon).", "HSE06 single point, 4 runs (153 atoms): 352 to 826 s each on 16 vCPUs (AMD EPYC, Intel Xeon)."]}